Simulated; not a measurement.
{"formula": "KNaMg2Cl6", "space_group": "C2/c", "property": "relaxed structure and formation energy", "method": {"name": "r²SCAN+rVV10", "program": "dft"}, "notes": ["A learned potential took the relaxation's first steps, and DFT finished it. No distortion of lower symmetry was looked for, except any that an order of spins or orbitals brings, so the crystal may be unstable against one.", "The hull is built from a list of measured and predicted phases of these elements, in the same method. Most of those were relaxed by a learned potential and then loosely by DFT, which in a few left the potential's cell as it was.", "A label such as Cl1 counts that element's sites, in the structure's order.", "The formation energy is relative to bcc K, bcc Na, hcp Mg and Cl₂ molecules.", "Our list of phases has no other structure of this formula, so none was compared.", "The gap of a halide in r²SCAN+rVV10 is typically 25 to 35% too narrow, by our tests."], "values": {"formation_energy_eV_per_atom": -2.15, "energy_above_hull_meV_per_atom": 94, "cohesive_energy_eV_per_atom": 3.51, "band_gap_eV": 5.29, "gap_is_direct": false, "least_direct_gap_eV": 5.31, "density_g_per_cm3": 1.93, "volume_Å3_per_atom": 27.81, "magnetic_order": "none", "dimensions_of_bonding": 3, "is_polar": false, "nearest_neighbours_Å": {"Mg–Cl": 2.29, "Na–Cl": 2.7, "K–Cl": 3.0}, "neighbours": {"K": "6 Cl (2 at 3.00, 2 at 3.05 and 2 at 3.08 Å) [KCl₆ octahedron, angles 73 to 104°]", "Na": "6 Cl (2 at 2.70, 2 at 2.86 and 2 at 2.91 Å) [NaCl₆ octahedron, angles 79 to 96°]", "Mg": "4 Cl (1 at 2.29, 1 at 2.32 and 2 at 2.40 Å) [MgCl₄ tetrahedron, angles 107 to 114°]", "Cl1": "1 Mg at 2.29 Å, 1 Na at 2.70 Å and 1 K at 3.00 Å", "Cl2": "1 Mg at 2.32 Å, 1 Na at 2.86 Å and 2 K at 3.05 and 3.08 Å", "Cl3": "2 Mg at 2.40 Å (116° apart) and 1 Na at 2.91 Å"}, "lowest_mixture_of_other_formulas": [{"formula": "KMgCl3", "space_group": "Pnma", "share_of_atoms": 0.5, "formation_energy_eV_per_atom": -2.292, "structure_is_from": "Alexandria"}, {"formula": "MgCl2", "space_group": "R-3m", "share_of_atoms": 0.25, "formation_energy_eV_per_atom": -2.229, "structure_is_from": "the Materials Project"}, {"formula": "Na6MgCl8", "space_group": "Fm-3m", "share_of_atoms": 0.25, "formation_energy_eV_per_atom": -2.165, "structure_is_from": "the Materials Project"}], "energy_above_that_mixture_meV_per_atom": 94}, "structure": {"cell": {"a": 12.944, "b": 12.681, "c": 6.845, "beta": 98.16}, "sites": [["K", "4e", 0, 0.0934, 0.25], ["Na", "4e", 0, 0.7241, 0.25], ["Mg", "8f", 0.1932, 0.4134, 0.2876], ["Cl", "8f", 0.119, 0.2743, 0.1069], ["Cl", "8f", 0.1265, 0.102, 0.6607], ["Cl", "8f", 0.1391, 0.4292, 0.6071]], "relaxed_in": "r²SCAN+rVV10", "before_relaxation": {"source": "a calculated one from the Alexandria database", "space_group": "C2/c", "cell": {"a": 13.347, "b": 13.109, "c": 7.025, "beta": 99.81}, "sites": [["K", "4e", 0, 0.0979, 0.25], ["Na", "4e", 0, 0.725, 0.25], ["Mg", "8f", 0.198, 0.4152, 0.275], ["Cl", "8f", 0.1176, 0.278, 0.1074], ["Cl", "8f", 0.1248, 0.0994, 0.6679], ["Cl", "8f", 0.1459, 0.4335, 0.5873]]}}, "notes_on_the_results": {"notes": ["Through its 6 Cl, Na shares corners with 8 Mg. Through its 4 Cl, Mg shares corners with 4 Na and 2 Mg (Mg–Cl–Mg 116°). That count leaves out K.", "No moments survive from a start with parallel spins.", "The band gap is indirect, from the zone-boundary point k = (1, 0, 0) to Γ. The least direct gap lies at Γ. Here k is in the reciprocal axes of the conventional cell."], "on_the_method": {"known_error": "On compounds with a large volume per atom in our tests, it missed measured formation enthalpies by 0.06 eV per atom and volumes by 1.7% on average. Its competing phases and elements may have used any of our builds. Put on one zero, their energies agreed within 0.13 meV per atom in nine of ten, but about one magnetic run in fifty ended in another state."}}, "run_times": {"relaxation_and_ground_state": ["The learned potential PET-MAD, first guess at the structure, which DFT may not use (20 atoms): 25 s on 4 vCPUs (Intel Xeon).", "r²SCAN+rVV10 single point, 2 runs (20 atoms): 11 s (24 k-points, spin-polarised) and 20 s (75 k-points) on 16 vCPUs (Intel Xeon).", "r²SCAN+rVV10 relaxation (20 atoms, 24 k-points, 6 steps): 13 s on 16 vCPUs (Intel Xeon).", "r²SCAN+rVV10 single point with band energies, 2 runs (20 atoms, 24 k-points): 11 s (bands at 10 k-points) and 20 s (bands at 56 k-points) on 16 vCPUs (Intel Xeon).", "Together these used 22 vCPU-minutes."]}}